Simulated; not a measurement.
{"formula": "La2Co2O5", "space_group": "Pnma", "property": "lattice thermal conductivity", "of": {"temperature_K": 300}, "method": {"name": "the phonons' Boltzmann equation with three-phonon, four-phonon and isotope scattering but none by spins, and wave-like tunnelling between branches, on forces from r²SCAN+U", "program": "The DFT code, phono3py 4.13 and FourPhonon 1.3, with our own scripts for the force constants", "known_error": "In our test of r²SCAN near 300 K on 44 crystals that are bonded in three dimensions, it lay typically 13% above single crystals' measured values and 50% above polycrystals', and one in ten was off by a factor of 2. None of those was a metal or a magnet, or held hydrogen."}, "notes": ["The crystal is taken as perfectly ordered, and any mixing of its elements on one kind of site, as in a solid solution, would usually lower the conductivity, and greatly if their masses differ widely.", "The conductivity is a mean over directions, for the perfect lattice as it is at 0 K, whether or not that survives to this temperature.", "The force constants were fitted to the forces in 40 randomly displaced supercells, with Born charges found by perturbation theory with PBEsol+U, on the crystal as relaxed in that, with a U of 3.32 eV on Co.", "The forces are those of the antiferromagnetic state that was calculated, at 0 K. Heat that the spins carry is left out, and so is their scattering of phonons. That scattering would lower the lattice's part, above all where the spins are disordered. In our test at 300 K, MnF₂, MnO and MnTe, and NiO and Fe₂O₃ with a U, came out at 0.7 to 1.4 times their measured conductivities, but Cr₂O₃ at 3.4 times.", "The strongest bonds set the cubic forces' share, which says little of a loosely held atom.", "The carriers' medians are weighted by the heat that each mode carries, and that of the free path needn't be the product of the other two. These medians follow whichever modes still carry the heat, so more scattering can raise them.", "Branches are counted from the lowest at each wavevector.", "The phonons' mesh has 147 wavevectors, and a listed mode's share of the heat is that of all its equivalent wavevectors together. The modes nearest Γ also stand for the longer waves that the mesh misses, so their shares, and those of the lowest frequencies, depend on the mesh.", "Tunnelling between branches is in the conductivity, and is left out of the shares of the heat and of the medians.", "An element's sites are numbered in the order in which the structure lists them.", "The heat capacity and the diffusivity too are the vibrations' alone.", "Wavevectors q are in the reciprocal axes of the conventional cell.", "The remaining notes are on the crystal's structure and ground state.", "In our tests on oxides, the gap in r²SCAN with a U missed measured ones by 0.5 eV on average, and was about as often too wide as too narrow.", "r²SCAN+U can choose the wrong magnetic order, or give one to a crystal that really has none."], "values": {"conductivity_W_per_m_K": 2.4, "conductivity_by_axis_W_per_m_K": {"a": 2.3, "b": 2.1, "c": 2.7}, "isotopically_pure_conductivity_W_per_m_K": 2.4, "conductivity_in_100_nm_grains_W_per_m_K": 1.9, "conductivity_by_axis_within_one_100_nm_grain_W_per_m_K": {"a": 2.0, "b": 1.5, "c": 2.2}, "frequency_below_which_heat_is_carried_in_100_nm_grains_cm-1": {"50%": 57, "90%": 209}, "percent_of_heat_by_the_lowest_three_branches_in_100_nm_grains": 40, "lattice_thermal_diffusivity_mm2_per_s": 0.93, "isochoric_heat_capacity_MJ_per_m3_K": 2.53, "heat_carriers": {"median_free_path_nm": 16, "median_speed_km_per_s": 2.1, "median_lifetime_ps": 7.3, "percent_of_heat_capacity_that_carries_half_the_heat": 0.8}, "frequency_below_which_heat_is_carried_cm-1": {"50%": 44, "90%": 168}, "percent_of_heat_by_frequency_cm-1": {"0 to 50": 55, "50 to 100": 28, "100 to 150": 6, "150 to 200": 3, "200 to 250": 2, "250 to 300": 1, "over 300": 5}, "percent_of_heat_by_branch": {"1": 19, "2": 22, "3": 10, "4": 7, "5": 6, "6": 2, "7 to 108": 34}, "modes_that_carry_the_most_heat": [{"branch": 2, "at": "q = (0, 1/3, 0)", "equivalent_wavevectors": 2, "frequency_cm-1": 18, "speed_km_per_s": 2.5, "lifetime_ps": 69, "percent_of_heat": 4.4}, {"branch": 1, "at": "q = (0, 1/3, 0)", "equivalent_wavevectors": 2, "frequency_cm-1": 17, "speed_km_per_s": 2.4, "lifetime_ps": 73, "percent_of_heat": 4.1}, {"branch": 1, "at": "q = (0, 0, 1/7)", "equivalent_wavevectors": 2, "frequency_cm-1": 21, "speed_km_per_s": 2.4, "lifetime_ps": 52, "percent_of_heat": 3.6}, {"branch": 3, "at": "q = (0, 0, 1/7)", "equivalent_wavevectors": 2, "frequency_cm-1": 41, "speed_km_per_s": 4.3, "lifetime_ps": 14, "percent_of_heat": 3.2}, {"branch": 2, "at": "q = (0, 1/3, 1/7)", "equivalent_wavevectors": 4, "frequency_cm-1": 29, "speed_km_per_s": 2.6, "lifetime_ps": 23, "percent_of_heat": 3.0}, {"branch": 2, "at": "q = (0, 0, 1/7)", "equivalent_wavevectors": 2, "frequency_cm-1": 24, "speed_km_per_s": 2.8, "lifetime_ps": 29, "percent_of_heat": 2.7}, {"branch": 2, "at": "q = (1/7, 1/3, 0)", "equivalent_wavevectors": 4, "frequency_cm-1": 32, "speed_km_per_s": 2.8, "lifetime_ps": 18, "percent_of_heat": 2.7}, {"branch": 2, "at": "q = (1/7, 0, 0)", "equivalent_wavevectors": 2, "frequency_cm-1": 26, "speed_km_per_s": 2.9, "lifetime_ps": 24, "percent_of_heat": 2.6}], "heat_capacity_weighted_anharmonic_linewidth_percent_of_frequency": 3.9, "cubic_forces_at_classical_thermal_displacements_percent_of_harmonic": 19, "four_phonon_percent_of_heat_carrying_phonons_scattering": 7, "tunnelling_percent_of_conductivity": 20}, "structure": {"cell": {"a": 5.523, "b": 15.888, "c": 5.676}, "sites": [["La", "8d", 0.0303, 0.1125, 0.4862], ["Co", "4a", 0, 0, 0], ["Co", "4c", 0.0508, 0.25, 0.9467], ["O", "4c", 0.4071, 0.25, 0.8807], ["O", "8d", 0.0326, 0.6407, 0.9213], ["O", "8d", 0.284, 0.0172, 0.7821]], "relaxed_in": "r²SCAN+U (U = 2.3 eV on Co)", "starting_structure": "a calculated one from the Materials Project"}, "ground_state": {"method": "r²SCAN+U", "program": "dft", "energy_above_hull_meV_per_atom": 24, "magnetic_order": "antiferromagnetic"}, "notes_on_the_results": {"notes": ["The conductivity would be 6% higher without four-phonon scattering, and 1% lower in the relaxation-time approximation.", "Our own correction for the longest sound waves, which phono3py's mesh samples poorly, gives 13% of the conductivity.", "The grains' walls are taken to scatter every phonon. The conductivity in grains includes 0.48 W/(m K) of tunnelling, which was calculated again with the walls' scattering added to the modes' widths. The values by axis within one grain include tunnelling.", "Tunnelling isn't calculated again for the mean values without four-phonon scattering and with one isotope of each element, but is held at 0.48 W/(m K).", "By the fitted force constants, the lowest optical mode at Γ is 42 cm⁻¹, moving the atoms mostly along a, with 73% of its kinetic energy on La, 15% on Co (15% on Co1) and 13% on O; and the lowest mode of the waves that double the cell, at q = (0, 1/2, 0), is 25 cm⁻¹, moving the atoms mostly along a, with 63% of its kinetic energy on La, 22% on Co (12% on Co1) and 15% on O. Under 40 cm⁻¹ the fit can be off by tens of cm⁻¹, and can hide a weak instability. A mode can be low because its atoms are heavy, so these shares needn't show which atom is held most loosely.", "A separate calculation of its harmonic spectrum, by frozen waves, found no imaginary mode at its own wavevectors."]}, "run_times": {"this_property": ["Drawing of randomly displaced supercells: 3 s on 4 vCPUs (Intel Xeon).", "r²SCAN+U single point, 44 runs (spin-polarised): from 65 s (108 atoms, 2 k-points) to 11 min (180 atoms, 4 k-points) on 16 vCPUs (AMD EPYC), summing to 3.2 h.", "PBEsol+U single point, 2 runs (36 atoms, 18 k-points, spin-polarised): 40 to 59 s each on 4 vCPUs (AMD EPYC).", "PBEsol+U single point (36 atoms, 100 k-points, spin-polarised): 47 s on 16 vCPUs (AMD EPYC).", "PBEsol+U search for the lowest filling of the orbitals (36 atoms, 9 k-points, spin-polarised, light settings): 5.1 min on 4 vCPUs (AMD EPYC).", "PBEsol+U relaxation (36 atoms, 18 k-points, spin-polarised, 6 steps): 36 s on 16 vCPUs (AMD EPYC).", "PBEsol+U single point with band energies, 2 runs (36 atoms, 100 k-points, spin-polarised): 46 s (bands at 11 k-points) and 84 s (bands at 63 k-points) on 16 vCPUs (AMD EPYC).", "PBEsol+U DFPT permittivity and Born charges with their ground state (36 atoms, 32 k-points, further k-points of its own for the field's response, spin-polarised): 9.3 min on 16 vCPUs (AMD EPYC).", "phono3py and FourPhonon, phonon Boltzmann transport with three-phonon scattering and randomly sampled four-phonon processes, after a fit of force constants to given forces (36 atoms, 147 three-phonon q-points): 8.7 min on 16 vCPUs (AMD EPYC).", "Together these used 57 vCPU-hours."]}}